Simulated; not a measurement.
{"formula": "RbKLiI3", "space_group": "C2/m", "property": "electric field gradients and quadrupole couplings", "method": {"name": "r²SCAN+rVV10", "program": "dft", "known_error": "In our tests on 74 crystals, 83 quadrupole couplings of various elements lay typically 10% from the measured ones, and within 25% four times in five, though small ones can be far off."}, "notes": ["The gradients are for atoms at rest. Vzz is the tensor's principal value of largest size. A coupling is the size of eQVzz/h, for the isotope's tabulated quadrupole moment Q (Stone, IAEA, INDC(NDS)-0833, 2021). A site's number counts its element's sites in the structure's order.", "Spin–orbit coupling is left out, which can move the gradients at and beside I. In our tests it moved some heavy elements' by next to nothing, and Bi's in Bi₂Se₃ by over half.", "The remaining notes are on the crystal's structure and ground state.", "The gap of a halide in r²SCAN+rVV10 is typically 25 to 35% too narrow, by our tests.", "With spin–orbit coupling a gap in r²SCAN+rVV10 is usually too narrow, so it needn't be nearer the real one than the gap without."], "caution": "Some of these results are doubtful; see the notes after them.", "structure": {"cell": {"a": 19.243, "b": 5.617, "c": 9.314, "beta": 103.93}, "sites": [["Rb", "4i", 0.1507, 0, 0.0743], ["K", "4i", 0.1514, 0, 0.5745], ["Li", "4i", 0.4976, 0, 0.7401], ["I", "4i", 0.0012, 0, 0.2594], ["I", "4i", 0.3391, 0, 0.6636], ["I", "4i", 0.3438, 0, 0.1806]], "relaxed_in": "r²SCAN+rVV10", "starting_structure": "a calculated one from the Alexandria database"}, "values": {"sites": {"Rb": {"Vzz_1e21_V_per_m2": -0.39, "asymmetry": 0.77, "isotope": "87Rb", "quadrupole_coupling_size_MHz": 1.26, "highest_NQR_line_MHz": 0.689}, "K": {"Vzz_1e21_V_per_m2": 0.24, "asymmetry": 0.97, "isotope": "39K", "quadrupole_coupling_size_MHz": 0.344, "highest_NQR_line_MHz": 0.197}, "Li": {"Vzz_1e21_V_per_m2": 0.2, "asymmetry": 0.04, "isotope": "7Li", "quadrupole_coupling_size_MHz": 0.196, "highest_NQR_line_MHz": 0.098}, "I1": {"Vzz_1e21_V_per_m2": -12.4, "asymmetry": 0.93, "Vzz_axis": "at 90° to its shortest bond (to Li)", "isotope": "127I", "quadrupole_coupling_size_MHz": 206, "highest_NQR_line_MHz": 55.1}, "I2": {"Vzz_1e21_V_per_m2": 6.48, "asymmetry": 0.09, "Vzz_axis": "towards a neighbouring Li", "isotope": "127I", "quadrupole_coupling_size_MHz": 108, "highest_NQR_line_MHz": 32.3}, "I3": {"Vzz_1e21_V_per_m2": 5.6, "asymmetry": 0.07, "Vzz_axis": "towards a neighbouring Li", "isotope": "127I", "quadrupole_coupling_size_MHz": 93.1, "highest_NQR_line_MHz": 27.9}}}, "ground_state": {"method": "r²SCAN+rVV10", "program": "dft", "energy_above_hull_meV_per_atom": 69, "magnetic_order": "none"}, "notes_on_the_results": {"notes": ["By Löwdin's projections, I1's p orbital along the axis of Vzz holds 1.93 electrons, and the two across it 1.90 each on average; I2's p orbital along the axis of Vzz holds 1.89 electrons, and the two across it 1.92 each on average; I3's p orbital along the axis of Vzz holds 1.89 electrons, and the two across it 1.92 each on average. These counts move charge from anions to cations, so they compare only between sites with like neighbours, and to about 0.03 electron. In our tests an imbalance of under 0.2 electron followed the gradient poorly.", "Where the asymmetry is near 1, Vzz's sign and axis say little."]}, "run_times": {"this_property": ["r²SCAN+rVV10 single point with electric field gradients (12 atoms, 80 k-points): 9 s on 16 vCPUs (AMD EPYC).", "r²SCAN+rVV10 single point (12 atoms, 80 k-points): 30 s on 16 vCPUs (Intel Xeon).", "Together these used 10 vCPU-minutes."]}}